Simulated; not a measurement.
{"material": "amorphous SiO₂/largely crystalline HfO₂ with an oxide layer of 50% Eu and 50% La", "family": "dipole layers between amorphous silica and largely crystalline hafnia", "design": {"dopant": "La", "codopant": "Eu", "share": 50}, "added_cations_1e14_per_cm2": {"Eu": 3.63, "La": 3.63}, "method": "Learned potentials made this structure. NEP89 quenched the two films, and PET-MAD relaxed them, and then, with every mass set to 25 u, melted the middle of the stack at 5000 K, held it at 3200 K for 4.5 ps, cooled it to 1400 K in 9 ps and then to 100 K, and relaxed it. r²SCAN in VASP at 420 eV (PAW, Γ point, dipole correction) then relaxed it for up to 12 steps, towards 0.12 eV/Å. Atoms tagged 0 stayed where the potentials put them, and those tagged 2 moved as one body. A threshold shift is the vacuum step of a blank, which is the same stack with a layer of HfO₂, less this stack's. The learned potential is poor for open 4f shells, so it melted Y in place of Eu, and only the DFT relaxation tells the two apart. There Eu is trivalent, with its 4f electrons held in the core, so their levels are left out of the gap. Our DFT code has no PAW file of Eu, Gd or Yb with 4f in the core, so VASP calculated these cells. The undoped ones are our DFT code's.", "check_against_measurements": "This method missed its check: for six elements, differences between mean shifts were 0.32 V off, where 0.25 was allowed and predicting no change gives 0.44. That supports a large change's direction, and not its size. The other quantities are unchecked. No measured shift was compared for Eu.", "limits": "There is no silicon channel, gate metal or fixed charge, and the layer was put at the interface by hand. The potentials have no explicit long-range electrostatics. PET-MAD's energies favour large dipoles more than r²SCAN's do, so it probably exaggerates differences between layers. The slab's free faces can set its gap. The melt's height is fixed by an assumed volume for each oxide, which the added thickness mostly repeats.", "note": "This is one small glass. Its step scatters from glass to glass by 0.6 to 1.2 V, depending on the layer, so only the mean of many is a prediction. A state's shares are of its weight inside VASP's PAW spheres, and another division would give other shares.", "zero_of_the_shifts": "The blank only adds HfO₂ to HfO₂, which should shift nothing, yet its vacuum step lies 0.26 ± 0.05 V from that of the stack with no layer, for an unknown cause. So the zero of these shifts is unsure by about that much, and those from the blank were mostly more negative than the measured ones.", "threshold_shift_of_all_cells_V": {"mean": -0.536, "standard_error": 0.068, "cells": 127, "mean_from_the_stack_with_no_layer": -0.275}, "r2SCAN": {"vacuum_step_hafnia_less_silica_eV": -1.609, "slab_gap_eV": 4.404, "highest_filled_state_shares": {"O": 0.93, "Si": 0.0, "Hf": 0.01, "Eu": 0.01, "La": 0.04}, "lowest_empty_state_shares": {"O": 0.14, "Si": 0.0, "Hf": 0.85, "Eu": 0.0, "La": 0.01}, "threshold_shift_V": 0.319, "largest_force_left_eV_per_angstrom": 0.244, "dopants": {"Eu": {"effective_coordination_number": 5.46, "oxygen_bond_angstrom": 2.298, "share_of_its_oxygens_on_Si": 0.44, "share_of_its_oxygens_on_Hf": 0.61}, "La": {"effective_coordination_number": 5.01, "oxygen_bond_angstrom": 2.383, "share_of_its_oxygens_on_Si": 0.42, "share_of_its_oxygens_on_Hf": 0.74}}, "Si_O_Si_bridges": 40, "oxygens_on_one_Si": 16, "O_O_bonds": 0}, "structure_from_the_learned_potentials": {"cell_angstrom": [10.5, 10.5, 30.0], "elements": "O Si O Si O O O Si Si Si Si O O O O O O O Si O O O O O O O O Si Si O O O Si Si Si Si O O O O O Si O Si Si O O Si O O O Si Si Si O O Si O O O O O O O O O O Si Si O O Si O O O Hf Hf O O O O Hf Hf O O Hf O O O Hf Hf O Hf O O O O O O Hf Hf Hf O Hf Hf O O O O O O O O O Hf Hf Hf O O O O Hf Hf O O O Hf O O Hf O Hf Hf O Hf O O O O Hf O O O O Eu La O Eu O O Eu O O La O O O La O O O Eu La O", "tags": "00011100100010000111001100100010110000110000111000011111110011111011111012211122112222122111112111222211121111111112222122222211112121212212222211111111111111111111", "positions_angstrom": [[5.39, 8.342, 6.122], [2.246, 3.444, 6.206], [2.34, 6.485, 8.19], [3.119, 8.874, 14.169], [8.89, 5.836, 10.489], [2.882, 6.194, 19.143], [1.194, 2.421, 5.489], [0.856, 8.887, 6.705], [8.983, 4.335, 9.844], [4.861, 2.137, 6.821], [2.404, 6.354, 6.561], [0.125, 1.775, 7.814], [10.074, 6.935, 12.578], [1.341, 10.381, 6.267], [5.27, 7.155, 8.438], [6.27, 3.005, 6.833], [5.158, 4.375, 8.681], [3.158, 1.91, 12.239], [2.157, 2.731, 11.242], [5.399, 5.838, 14.142], [3.773, 2.955, 5.914], [7.704, 4.504, 8.717], [0.281, 3.906, 14.971], [4.106, 6.405, 11.871], [3.962, 6.274, 6.193], [1.108, 8.76, 8.302], [2.731, 8.087, 10.165], [6.443, 4.4, 7.686], [5.823, 9.786, 6.736], [7.312, 9.922, 6.147], [9.705, 8.538, 10.41], [1.628, 7.661, 5.966], [4.7, 2.399, 12.307], [8.512, 9.379, 9.661], [0.986, 2.712, 8.794], [5.941, 8.342, 9.294], [6.418, 5.698, 6.694], [5.719, 9.681, 8.365], [4.363, 9.728, 14.755], [1.656, 9.457, 14.521], [4.353, 1.982, 8.372], [0.433, 1.247, 6.31], [5.031, 0.62, 6.263], [8.786, 10.09, 6.7], [0.848, 9.565, 15.938], [5.244, 8.469, 10.742], [3.338, 8.832, 12.561], [1.553, 7.498, 9.204], [9.752, 8.802, 6.437], [9.444, 0.815, 5.848], [1.853, 4.984, 5.871], [4.233, 5.347, 13.115], [8.953, 6.745, 13.788], [3.817, 7.907, 11.326], [7.735, 7.736, 13.614], [0.989, 3.407, 12.081], [8.386, 9.679, 16.341], [7.892, 10.329, 10.763], [0.121, 3.906, 9.441], [8.699, 10.322, 8.315], [7.526, 8.125, 9.323], [5.376, 2.358, 10.756], [1.286, 8.202, 16.785], [0.721, 6.571, 10.184], [1.534, 1.82, 10.037], [2.088, 3.343, 7.805], [3.208, 3.665, 10.351], [9.885, 7.013, 10.957], [4.515, 3.129, 9.524], [8.675, 3.337, 11.101], [8.582, 8.491, 17.41], [5.295, 6.881, 6.836], [3.325, 8.932, 19.203], [7.85, 0.748, 24.507], [7.522, 9.498, 22.694], [1.817, 4.489, 18.986], [7.396, 0.79, 18.994], [8.856, 0.608, 20.361], [10.29, 0.753, 24.456], [4.993, 9.504, 22.498], [1.152, 0.481, 16.671], [4.377, 3.375, 17.382], [1.159, 4.248, 22.983], [2.599, 4.247, 24.509], [5.04, 7.753, 24.456], [8.995, 5.998, 24.083], [5.712, 4.8, 18.033], [7.85, 4.248, 24.511], [2.272, 2.498, 22.695], [10.101, 2.465, 20.353], [8.702, 6.526, 17.1], [0.259, 6.023, 18.572], [7.516, 4.088, 18.895], [8.748, 2.472, 18.73], [2.6, 0.747, 24.509], [8.904, 4.222, 20.505], [6.245, 0.776, 20.853], [0.855, 2.624, 18.658], [7.522, 2.499, 22.696], [3.744, 5.997, 24.084], [3.745, 9.496, 24.083], [6.409, 4.25, 22.984], [0.888, 7.658, 20.746], [9.664, 6.153, 20.418], [10.005, 9.476, 20.506], [2.272, 9.498, 22.694], [3.591, 3.521, 19.435], [6.996, 9.725, 15.508], [2.62, 4.317, 17.044], [0.966, 4.212, 20.802], [8.86, 2.235, 13.924], [6.11, 2.358, 18.735], [9.751, 6.704, 15.238], [0.622, 9.561, 18.894], [4.933, 2.393, 20.467], [1.158, 0.748, 22.983], [8.996, 2.499, 24.084], [10.29, 4.253, 24.453], [10.244, 2.505, 22.499], [0.884, 0.845, 20.844], [7.85, 7.748, 24.508], [1.159, 7.748, 22.981], [8.995, 9.498, 24.083], [2.599, 7.747, 24.507], [10.243, 9.507, 22.497], [10.243, 6.007, 22.497], [4.954, 9.608, 20.253], [8.291, 0.614, 17.13], [3.728, 0.822, 20.317], [1.702, 7.833, 18.821], [2.272, 5.997, 22.694], [9.901, 3.716, 13.232], [6.409, 7.748, 22.983], [6.069, 9.879, 18.63], [6.408, 0.748, 22.982], [5.91, 7.923, 20.836], [7.522, 5.997, 22.697], [10.29, 7.753, 24.454], [8.821, 7.92, 20.574], [3.744, 2.497, 24.085], [4.994, 2.504, 22.5], [5.04, 4.252, 24.456], [5.04, 0.75, 24.455], [4.993, 6.007, 22.499], [5.904, 7.889, 14.764], [9.993, 2.314, 16.514], [2.815, 4.985, 13.731], [2.191, 0.682, 18.734], [8.035, 6.059, 18.988], [5.527, 3.025, 15.776], [5.378, 0.832, 15.628], [4.952, 3.947, 12.659], [6.176, 4.122, 20.761], [1.701, 5.871, 15.395], [8.382, 4.37, 16.917], [8.479, 5.15, 13.622], [3.901, 1.432, 17.27], [7.61, 1.485, 12.031], [5.583, 1.48, 13.29], [3.413, 7.439, 14.832], [7.011, 6.583, 16.142], [6.87, 4.598, 15.182], [5.053, 6.07, 19.968], [9.768, 9.719, 15.467]]}, "structure_after_r2SCAN": {"cell_angstrom": [10.5, 10.5, 30.0], "elements": "O Si O Si O O O Si Si Si Si O O O O O O O Si O O O O O O O O Si Si O O O Si Si Si Si O O O O O Si O Si Si O O Si O O O Si Si Si O O Si O O O O O O O O O O Si Si O O Si O O O Hf Hf O O O O Hf Hf O O Hf O O O Hf Hf O Hf O O O O O O Hf Hf Hf O Hf Hf O O O O O O O O O Hf Hf Hf O O O O Hf Hf O O O Hf O O Hf O Hf Hf O Hf O O O O Hf O O O O Eu La O Eu O O Eu O O La O O O La O O O Eu La O", "tags": "00011100100010000111001100100010110000110000111000011111110011111011111012211122112222122111112111222211121111111112222122222211112121212212222211111111111111111111", "positions_angstrom": [[5.39, 8.342, 6.122], [2.246, 3.444, 6.206], [2.34, 6.485, 8.19], [3.036, 9.47, 14.005], [8.936, 5.854, 10.487], [2.716, 7.05, 18.855], [1.194, 2.421, 5.489], [0.856, 8.887, 6.705], [8.982, 4.342, 9.828], [4.861, 2.137, 6.821], [2.404, 6.354, 6.561], [0.125, 1.775, 7.814], [10.145, 7.057, 12.517], [1.341, 10.381, 6.267], [5.27, 7.155, 8.438], [6.27, 3.005, 6.833], [5.158, 4.375, 8.681], [3.179, 2.182, 12.312], [2.136, 2.886, 11.262], [5.311, 6.375, 13.912], [3.773, 2.955, 5.914], [7.704, 4.504, 8.717], [0.144, 4.568, 14.736], [3.773, 6.658, 11.821], [3.962, 6.274, 6.193], [1.108, 8.76, 8.302], [2.648, 8.28, 10.124], [6.443, 4.4, 7.686], [5.823, 9.786, 6.736], [7.312, 9.922, 6.147], [9.737, 8.582, 10.349], [1.628, 7.661, 5.966], [4.724, 2.707, 12.312], [8.508, 9.455, 9.695], [0.986, 2.712, 8.794], [5.941, 8.342, 9.294], [6.418, 5.698, 6.694], [5.719, 9.681, 8.365], [4.23, 10.31, 14.701], [1.57, 10.125, 14.235], [4.353, 1.982, 8.372], [0.433, 1.247, 6.31], [5.031, 0.62, 6.263], [8.786, 10.09, 6.7], [0.778, 10.334, 15.661], [5.229, 8.522, 10.727], [3.441, 9.293, 12.423], [1.553, 7.498, 9.204], [9.752, 8.802, 6.437], [9.444, 0.815, 5.848], [1.853, 4.984, 5.871], [4.131, 5.659, 13.054], [8.89, 7.164, 13.613], [3.731, 8.173, 11.279], [7.785, 8.219, 13.208], [0.974, 3.636, 12.059], [8.286, 10.422, 16.069], [7.962, 10.457, 10.789], [0.121, 3.906, 9.441], [8.699, 10.322, 8.315], [7.523, 8.177, 9.404], [5.36, 2.506, 10.774], [1.188, 8.997, 16.542], [0.76, 6.561, 10.196], [1.521, 1.89, 10.101], [2.088, 3.343, 7.805], [3.17, 3.747, 10.282], [9.914, 7.071, 10.895], [4.487, 3.155, 9.512], [8.668, 3.42, 11.147], [8.455, 9.278, 17.186], [5.295, 6.881, 6.836], [3.147, 9.789, 18.976], [7.681, 1.65, 24.207], [7.353, 10.4, 22.393], [1.653, 5.349, 18.745], [7.232, 1.653, 18.738], [8.685, 1.428, 20.09], [10.122, 1.654, 24.156], [4.824, 10.406, 22.197], [1.082, 1.263, 16.367], [4.183, 4.151, 17.131], [0.99, 5.149, 22.682], [2.43, 5.148, 24.209], [4.871, 8.654, 24.155], [8.826, 6.9, 23.782], [5.558, 5.593, 17.677], [7.681, 5.149, 24.211], [2.103, 3.399, 22.394], [9.909, 3.316, 20.084], [8.541, 7.309, 16.885], [0.079, 6.894, 18.331], [7.347, 4.917, 18.649], [8.538, 3.266, 18.492], [2.431, 1.648, 24.208], [8.74, 5.062, 20.226], [6.098, 1.642, 20.552], [0.649, 3.498, 18.435], [7.353, 3.401, 22.395], [3.575, 6.899, 23.783], [3.576, 10.398, 23.782], [6.24, 5.151, 22.683], [0.721, 8.55, 20.484], [9.491, 6.992, 20.154], [9.819, 10.3, 20.227], [2.103, 10.4, 22.394], [3.427, 4.41, 19.216], [7.005, 10.343, 15.092], [2.405, 5.076, 16.85], [0.773, 5.119, 20.542], [8.874, 2.745, 13.921], [5.94, 3.216, 18.478], [9.614, 7.333, 15.079], [0.408, 10.375, 18.604], [4.764, 3.267, 20.191], [0.989, 1.65, 22.683], [8.827, 3.4, 23.784], [10.122, 5.155, 24.152], [10.076, 3.407, 22.198], [0.691, 1.718, 20.577], [7.681, 8.649, 24.208], [0.99, 8.65, 22.68], [8.826, 10.399, 23.783], [2.43, 8.648, 24.206], [10.074, 10.409, 22.196], [10.074, 6.908, 22.197], [4.766, 10.5, 19.96], [8.028, 1.366, 16.829], [3.577, 1.687, 20.156], [1.532, 8.676, 18.558], [2.103, 6.898, 22.394], [9.808, 4.173, 13.013], [6.24, 8.65, 22.682], [5.794, 10.85, 18.245], [6.24, 1.649, 22.682], [5.722, 8.83, 20.524], [7.353, 6.899, 22.396], [10.122, 8.655, 24.153], [8.649, 8.756, 20.32], [3.576, 3.399, 23.784], [4.825, 3.405, 22.2], [4.871, 5.154, 24.155], [4.871, 1.651, 24.154], [4.824, 6.908, 22.198], [5.856, 8.512, 14.283], [9.884, 3.047, 16.262], [2.825, 5.262, 13.857], [1.993, 1.526, 18.551], [7.819, 6.896, 18.761], [5.33, 3.601, 15.615], [5.287, 1.355, 15.776], [4.893, 4.296, 12.561], [6.006, 5.001, 20.474], [1.541, 6.52, 15.139], [8.298, 5.176, 16.775], [8.352, 5.596, 13.502], [3.702, 2.242, 17.217], [7.696, 1.512, 12.247], [5.661, 1.885, 13.329], [3.234, 8.001, 14.62], [6.913, 7.348, 15.84], [6.738, 5.18, 15.071], [4.906, 6.95, 19.634], [9.688, 10.484, 15.233]]}, "run_times": ["melt and quench of 2 cells with the learned potential PET-MAD, 64 runs (164 atoms): 2,066 to 4,894 s each on 4 vCPUs (AMD EPYC, Intel Xeon).", "r²SCAN relaxation in VASP, 127 runs (164 atoms): 2,316 to 6,812 s each on 16 vCPUs (AMD EPYC, Intel Xeon).", "HSE06 single point in VASP, 4 runs (164 atoms): 1,960 to 2,099 s each on 16 vCPUs (AMD EPYC)."]}